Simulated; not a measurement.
{"formula": "MgSb4Se7", "space_group": "C2/m", "property": "Seebeck coefficient against doping and temperature", "of": {"carriers": "holes"}, "method": {"name": "Boltzmann equation at a constant relaxation time, on HSE06's bands with spin–orbit coupling, as our own script fitted them to its levels and r²SCAN's", "program": "The DFT code and BoltzTraP2 26.3.1", "known_error": "In our tests on 16 doped crystals with gaps under 1 eV in r²SCAN, it missed 66 measured coefficients by 20 μV/K in the median, and nine in ten by under 70. Our checks add no k-points between the lines that a note describes, so a value can occasionally be off by several times what they show, above all where many bands cross near an edge, as in a supercell."}, "notes": ["Each mass is that of one parabolic band with as many holes and the same conductivity or Seebeck coefficient. Those are of the holes alone, and count the undoped crystal's own among them.", "The values without an axis are for grains of all orientations side by side. In so low a symmetry the axes are the conductivity's principal ones, which are found anew at each doping and temperature.", "While one sign of carrier conducts, the coefficient depends on how the relaxation time changes with energy, and not on its length. The second set of values has scattering in proportion to the density of states, which in doped crystals missed measurements by more, nearly always falling short, and sometimes had the wrong sign.", "The highest power factor is sought among the dopings of 10¹⁷ to 10²¹ per cm³ that give the coefficient the carriers' own sign, and leave the Fermi level within 0.5 eV of the gap.", "Doping only moves the Fermi level in the static crystal's bands, which is crude at 10²¹ per cm³. Phonon drag and polarons are left out, and whether the crystal can be so doped or so heated isn't calculated.", "The remaining notes are on the crystal's structure and ground state.", "Without spin–orbit coupling, a narrow gap in r²SCAN+rVV10 of a compound of Sb, Te, Hg or Tl can be too wide as well as too narrow.", "With spin–orbit coupling a gap in r²SCAN+rVV10 is usually too narrow, so it needn't be nearer the real one than the gap without."], "caution": "Some of these results are doubtful; see the notes after them.", "structure": {"cell": {"a": 13.326, "b": 4.019, "c": 12.478, "beta": 105.13}, "sites": [["Mg", "2a", 0, 0, 0], ["Sb", "4i", 0.1251, 0, 0.4384], ["Sb", "4i", 0.3304, 0, 0.155], ["Se", "2d", 0, 0.5, 0.5], ["Se", "4i", 0.0262, 0, 0.7974], ["Se", "4i", 0.2599, 0, 0.6401], ["Se", "4i", 0.3503, 0, 0.9516]], "relaxed_in": "r²SCAN+rVV10", "starting_structure": "a calculated one, made by putting other elements into a structure from the Materials Project or the Crystallography Open Database and relaxing it with the learned potential PET-OMat"}, "values": {"net_doping_per_cm3": [1e+18, 1e+19, 1e+20, 1e+21], "seebeck_coefficient_microvolt_per_K": {"300 K": [395, 240, 164, 65], "600 K": [606, 433, 260, 101], "900 K": [-45, 442, 306, 121]}, "seebeck_coefficient_with_scattering_by_density_of_states_microvolt_per_K": {"300 K": [266, 88, -13, 29], "600 K": [362, 238, 74, 34], "900 K": [-314, 104, 150, 52]}, "seebeck_coefficient_by_axis_microvolt_per_K": {"best conducting": {"300 K": [408, 253, 176, 67], "600 K": [619, 445, 269, 101], "900 K": [-40, 449, 310, 121]}, "second": {"300 K": [365, 205, 142, 77], "600 K": [579, 415, 254, 121], "900 K": [-132, 424, 313, 138]}, "third": {"300 K": [411, 252, 149, 41], "600 K": [596, 412, 233, 63], "900 K": [193, 444, 273, 83]}}, "conductivity_over_relaxation_time_1e18_per_ohm_m_s": {"300 K": [0.091, 0.8, 5.6, 37], "600 K": [0.05, 0.48, 4.3, 32], "900 K": [0.17, 0.38, 3.4, 27]}, "conductivity_over_relaxation_time_by_axis_1e18_per_ohm_m_s": {"best conducting": {"300 K": [0.15, 1.3, 10, 75], "600 K": [0.091, 0.88, 8.2, 63], "900 K": [0.31, 0.72, 6.5, 52]}, "second": {"300 K": [0.081, 0.67, 3.7, 22], "600 K": [0.035, 0.33, 2.8, 21], "900 K": [0.14, 0.26, 2.3, 19]}, "third": {"300 K": [0.044, 0.41, 3.1, 15], "600 K": [0.024, 0.23, 2.0, 12], "900 K": [0.046, 0.16, 1.4, 9.1]}}, "undoped_seebeck_coefficient_microvolt_per_K": {"300 K": -330, "600 K": -257, "900 K": -198}, "undoped_seebeck_coefficient_with_scattering_by_density_of_states_microvolt_per_K": {"300 K": -644, "600 K": -455, "900 K": -321}, "undoped_seebeck_coefficient_by_axis_microvolt_per_K": {"best conducting": {"300 K": -344, "600 K": -251, "900 K": -197}, "second": {"300 K": -423, "600 K": -353, "900 K": -254}, "third": {"300 K": -4, "600 K": 30, "900 K": 21}}, "undoped_conductivity_over_relaxation_time_1e18_per_ohm_m_s": {"300 K": 1.2e-05, "600 K": 0.013, "900 K": 0.19}, "undoped_conductivity_over_relaxation_time_by_axis_1e18_per_ohm_m_s": {"best conducting": {"300 K": 2e-05, "600 K": 0.024, "900 K": 0.36}, "second": {"300 K": 1.2e-05, "600 K": 0.013, "900 K": 0.18}, "third": {"300 K": 4.3e-06, "600 K": 0.0038, "900 K": 0.045}}, "undoped_carriers_of_each_sign_per_cm3": {"300 K": 44000000000000.0, "600 K": 6.8e+16, "900 K": 1.2e+18}, "fermi_level_below_the_valence_band_top_eV": {"300 K": [-0.04, 0.03, 0.11, 0.23], "600 K": [-0.2, -0.08, 0.05, 0.22], "900 K": [-0.34, -0.21, -0.03, 0.19]}, "conductivity_mass_in_electron_masses": {"300 K": [0.31, 0.35, 0.5, 0.75], "600 K": [0.57, 0.58, 0.65, 0.89], "900 K": [0.79, 0.8, 0.83, 1.1]}, "seebeck_mass_in_electron_masses": {"300 K": [0.47, 0.62, 1.5, 2.2], "600 K": [1.4, 1.4, 1.7, 1.8], "900 K": [1.6, 1.6, 1.7, 1.5]}, "highest_power_factor_over_relaxation_time_1e10_W_per_m_K2_s": {"300 K": 23, "600 K": 42, "900 K": 47}, "doping_at_that_power_factor_per_cm3": {"300 K": 4e+20, "600 K": 4e+20, "900 K": 5e+20}, "seebeck_coefficient_at_that_power_factor_microvolt_per_K": {"300 K": 112, "600 K": 161, "900 K": 183}, "gap_of_these_bands_eV": 0.57}, "ground_state": {"method": "r²SCAN+rVV10", "program": "dft", "energy_above_hull_meV_per_atom": 13, "magnetic_order": "none"}, "notes_on_the_results": {"notes": ["The bands are r²SCAN's, corrected by a fit to HSE06's own levels at 36 k-points. Near the edges the fit misses a point that is left out of it by about 7 meV, on average.", "The bands have a gap of 0.57 eV, against a gap of 0.42 eV in r²SCAN with spin–orbit coupling. HSE06 was made self-consistent on a thin k-mesh, which can widen a narrow gap by about 0.05 eV.", "The sums count the calculated bands' states within 1.2 eV of the band edges, with BoltzTraP2's limit on the Fermi function's argument (fd._FD_XMAX) set to 60. For the second set, our script finds the mean squared velocity at each energy in bins of 0.005 meV, on up to eight randomly shifted k-meshes.", "BoltzTraP2 interpolated the bands from 3,306 k-points that symmetry leaves distinct, and misses further points near the edges by about 1 meV. The crystal's lattice planes lie up to 12.0 Å apart, so each k-point near a band edge was put on a line of 16 across the zone, at right angles to those planes. As a check, the sums were repeated with lines of half as many, and with a Fourier series that is smoother from one line to the next, each time with other random shifts. That changes the given tables of Seebeck coefficients and conductivities by 3% or less, with a coefficient's size taken as at least 86 μV/K and at most 500.", "The undoped crystal's own electrons and holes change the coefficient by 10 μV/K or more up to 10¹⁸ per cm³ at 600 K and up to 10¹⁹ at 900 K, and the second set's often at heavier doping and lower temperature too. Those values, of which some even have their sign reversed, hang on the gap, and on giving electrons and holes the same relaxation time.", "The undoped values hang on the gap, and the coefficient above all on the assumption that electrons and holes have the same relaxation time. At 300 and 600 K they hold only for a perfect crystal, since a real one's defects can outnumber so few carriers."]}, "run_times": {"this_property": ["r²SCAN single point, 2 runs (12 atoms): 9 s (36 k-points) and 19 s (120 k-points) on 4 vCPUs (AMD EPYC).", "r²SCAN single point with band energies, 2 runs (12 atoms, 80 k-points): 9 s (bands at 29 k-points) and 18 s (bands at 139 k-points) on 16 vCPUs (AMD EPYC).", "r²SCAN single point with band energies (12 atoms, 80 k-points, bands at 15 k-points): 17 s on 4 vCPUs (AMD EPYC).", "r²SCAN+SOC single point with band energies, 12 runs (12 atoms, 80 k-points): from 15 s (bands at 4 k-points) to 58 s (bands at 67 k-points) on 16 vCPUs (AMD EPYC), summing to 7.5 min.", "Gaussian-process model of a hybrid's correction to the bands, 3 runs: 1 s each on 4 vCPUs (Intel Xeon), summing to 3 s.", "HSE06+SOC single point with band energies, 4 runs (12 atoms, 15 k-points, light settings): from 62 s (bands at 6 k-points) to 94 s (bands at 9 k-points) on 32 vCPUs (AMD EPYC), summing to 4.8 min.", "r²SCAN+SOC single point with band energies, 35 runs (12 atoms, 80 k-points): from 34 s to 4.3 min (both of those: bands at 82 k-points) on 16 vCPUs (Intel Xeon), summing to 66 min.", "BoltzTraP2, band interpolation and Boltzmann transport (12 atoms, 8 bands, 3,306 irreducible k-points): 2.3 min on 16 vCPUs (AMD EPYC).", "BoltzTraP2, band interpolation and Boltzmann transport, 2 runs (12 atoms, 8 bands): 61 s (1,658 irreducible k-points) and 1.8 min (3,306 irreducible k-points) on 4 vCPUs.", "Together these used 23 vCPU-hours."]}}